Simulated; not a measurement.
{"formula": "Hg3AsS4Br", "space_group": "P6_3mc", "property": "relaxed structure and ground state", "method": {"name": "r²SCAN+rVV10", "program": "dft", "spin_orbit_shift_from": {"band gap": "r²SCAN+rVV10+SOC", "formation energy": "r²SCAN+rVV10+SOC"}, "in_general": "The crystal is relaxed with density functional theory in a plane-wave PAW code, using r²SCAN+rVV10, with spin. That is r²SCAN, a meta-GGA functional, with the nonlocal rVV10 term for dispersion forces. DFT starts from a learned potential's guess (PET-MAD or PET-OMat) where that lies near the starting structure, and from the starting structure too where the guess goes far. A few collinear magnetic orders are tried wherever a moment survives, and the relaxation keeps the starting symmetry unless such an order lowers it. All this is at 0 K, for perfectly ordered crystals, without zero-point energy, spin–orbit coupling or a Hubbard U."}, "values": {"volume_Å3_per_atom": 24.96, "density_g_per_cm3": 6.54, "formation_energy_eV_per_atom": -0.285, "cohesive_energy_eV_per_atom": 2.4, "band_gap_eV": 1.72, "least_direct_gap_eV": 1.97, "formation_energy_with_spin_orbit_eV_per_atom": -0.291, "band_gap_with_spin_orbit_eV": 1.71, "magnetic_order": "none"}, "structure": {"cell": {"a": 7.476, "c": 9.281}, "sites": [["Hg", "6c", 0.4955, 0.5045, 0], ["As", "2a", 0, 0, 0.0162], ["S", "2b", "1/3", "2/3", 0.1395], ["S", "6c", 0.1488, 0.8512, 0.3842], ["Br", "2b", "1/3", "2/3", 0.7222]], "relaxed_in": "r²SCAN+rVV10", "starting_structure": "a measured one from the Crystallography Open Database", "before_relaxation": {"space_group": "P6_3mc", "cell": {"a": 7.43, "c": 9.364}, "sites": [["Hg", "6c", 0.4954, 0.5046, 0], ["As", "2a", 0, 0, 0.018], ["S", "2b", "1/3", "2/3", 0.137], ["S", "6c", 0.1488, 0.8512, 0.3852], ["Br", "2b", "1/3", "2/3", 0.7216]]}}, "measured": ["Measured at an unlisted temperature: a = 7.430 Å and c = 9.364 Å (Inorganic Chemistry, 2000; COD 4321634). The relaxed volume is 0.3% larger. In the measured cell, the relaxed fractional coordinates put every atom within 0.03 Å of its measured place."], "notes_on_the_results": {"notes": ["Relaxed Hg₃AsS₄Br: space group P6_3mc, 18 atoms in the primitive cell, 24.96 Å³ per atom, 6.54 g/cm³", "Neighbours: Hg has 3 S (1 at 2.47 and 2 at 2.55 Å) and 2 Br at 3.03 and 3.33 Å. As has 3 S at 2.28 Å [AsS₃ trigonal pyramid]. S1 has 3 Hg at 2.47 Å. S2 has 1 As at 2.28 Å and 2 Hg at 2.55 Å. Br has 6 Hg (3 at 3.03 and 3 at 3.33 Å). The shortest Hg–Hg distance is 3.64 Å.", "Formation energy: −0.285 eV per atom, from solid Hg (space group R-3m), grey As (space group R-3m), orthorhombic S₈ (space group Fddd) and solid Br₂ (space group Cmce).", "Magnetism: no moments survive from a start with parallel spins.", "Band gap (r²SCAN+rVV10): 1.72 eV, indirect, from a point near k = (0.28, 0.17, 0) to a point near k = (0, 0, 0.25). The least direct gap is 1.97 eV, at Γ. Here k is in the reciprocal axes of the conventional cell.", "Band gap in r²SCAN+rVV10, with spin–orbit coupling: 1.71 eV, against 1.72 eV without it. With it the least direct gap is 1.95 eV.", "In r²SCAN+rVV10 the coupling lowers the formation energy by 0.006 eV per atom, to −0.291."]}, "run_times": {"this_calculation": ["The learned potential PET-MAD, first guess at the structure, which DFT may not use (18 atoms): 10 s on 4 vCPUs (AMD EPYC).", "r²SCAN+rVV10 single point, 2 runs (18 atoms, 3×3×3 k-mesh): 22 s and 32 s (spin-polarised) on 4 vCPUs.", "r²SCAN+rVV10 relaxation, 2 runs (18 atoms): 12 s (100 k-points, 2 steps) and 20 s (3×3×3 k-mesh, 7 steps) on 16 vCPUs.", "r²SCAN+rVV10 single point with band energies, 2 runs (18 atoms, 3×3×3 k-mesh): 10 s (bands at 35 k-points) and 13 s (bands at 23 k-points) on 16 vCPUs.", "r²SCAN+rVV10+SOC single point with band energies (18 atoms, 3×3×3 k-mesh, bands at 11 k-points): 31 s on 16 vCPUs (Intel Xeon).", "Together these used 27 vCPU-minutes."]}}